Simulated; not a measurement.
{"property": "core-level binding energies and their shifts (XPS)", "surface": "bare Si(100), with buckled dimers (p(2×2))", "species": "BH3 (borane), adsorbed whole. Its B is bonded to 2 Si of the surface; 1 of its H is bonded to 1 Si of the surface.", "structure_from": "r²SCAN+rVV10 in our DFT code relaxed it, after a search with a learned potential. It's the lowest structure found in which the adsorbate stays whole, and its reactions, which may lead lower, weren't searched for. In that functional it lies at -2.19 eV from the clean slab and the free adsorbate.", "series": ["Core levels after adsorption of compounds of B on bare Si(100), with buckled dimers (p(2×2)), changing the ligands", "Core levels after adsorption of the compounds MH3 on bare Si(100), with buckled dimers (p(2×2)), changing the central atom M", "Core levels after adsorption of BH3 on Si(100), changing how the surface is ended"], "slab": "The slab was cut from the bulk crystal, with 7 atomic layers and an H-capped back. The lowest 2 layers and their H are held. Here its cell has 56 Si, 19 H and B in all, on 1.18 nm², which makes 0.85 of the added species per nm². The p(2×2) buckling stands in for the real face's closely related c(4×2).", "definition": "A binding energy is the energy that takes one electron out of that atom's core shell, with the other electrons relaxed and the nuclei held, as in the main line of an X-ray photoelectron spectrum (XPS). It counts from the clean face's vacuum level, with the substrate's own lines held where they are on the clean face, as spectra are aligned in practice. A measured spectrum counts from the sample's Fermi level, and so lies several eV lower, so it's the distances between the lines here, the substrate's included, that compare with one. A shift is this line less the other, so that a positive one is a higher binding energy. Its initial-state part is the change in the depth of the shell's Kohn–Sham level without a hole, and its final-state part is the rest, which is negative where the hole is better screened. Satellites, multiplets and vibrations are left out.", "method": "Plane-wave PAW DFT in VASP 6.6.1, in r²SCAN, HSE06 and PBEsol, all on that one structure, with a cutoff of 450 eV, real-space projectors, Gaussian smearing of 0.05 eV, a shifted 2×2 mesh, and the Coulomb kernel cut off across the vacuum. The PAW files are Si_GW, H and B. Each energy is the difference of two self-consistent total energies, with and without the hole (ΔSCF). The hole is spherical and has no spin, and the rest of the core is frozen. The runs have no spin. The electron leaves the slab. Our own classical correction turns the thin slab, with a hole in every cell, into a thick solid with one hole. It treats the hole as a charge in a layered dielectric (after Komsa and Pasquarello, Phys. Rev. Lett. 110, 095505, 2013), whose permittivity is the slab's own answer to a field in r²SCAN. With a hole the bands' fillings are held, with few or no empty bands, so VASP's warnings of too few bands and of their order are expected. The energy is minimised until a step gains under 3 meV, or for at most 16 steps (twice, if those still gain over 30), in PBEsol from the ground state's orbitals, and then in each other functional from the last one's. That aims at the state which grows out of the ground state, though where the hole pulls an empty level down, electrons can drift into it. HSE06 took one point of that mesh, plus r²SCAN's change from there to the whole mesh. Charges are Bader's, from critic2, and count the hole's own. They're only a rough guide to a shift, since a hole makes its atom's basin swell, and the border between two atoms of one element moves easily. So a species' gain of Bader electrons overstates what the hole draws from the slab, most of all where its atom is bonded to the surface. A bond here is a distance within about 0.4 Å of the sum of two covalent radii.", "scale": "The calculation gives only differences, so each functional is made to match one measured line of each element, which no shift depends on: B 1s at 199.98 eV in BCl3 gas (as given by Beach, 1985); Si 2p3/2 at 107.1 eV in SiH4 gas (our estimate from the 107.3 eV that Ozaki et al., 2016 give for Si 2p, which we take for the doublet's centre).", "known_errors": "Our lab check was on bare and ended faces of Si, Ge, diamond and SiC, small organic molecules on Si and Ge, and bare III–V faces. r²SCAN missed 31 measured shifts between two lines of one element in one sample by 0.12 eV on average, or 25% of their mean size (HSE06 by 0.12 eV and PBEsol by 0.14 eV), and by 0.6 at most, and had the right sign in 24 of the 25 of 0.2 eV or more. It missed 6 distances between lines of unlike elements by 0.17 eV on average, or 0.06% (HSE06 by 0.16 eV and PBEsol by 0.24 eV), and by 0.3 at most. In a change of those from one species or surface to another it missed by 0.23 eV, or 25% of the changes' mean size. That met our own marks. It had no case like this one, with such a species on this sort of substrate, so these values' errors may be larger. On the molecules by which we chose the PAW files, r²SCAN's shifts differed on average from those of all-electron PySCF, whose whole core relaxes, by 0.10 eV for B (3%; 5 molecules; 0.12 eV in the final-state part alone) and 0.18 eV for Si (7%; 6 molecules; 0.11 eV in the final-state part alone). In tests on a few insulators and semiconductors, a line moved by 0.03 eV on average and 0.16 at most with the holes twice as far apart, at the same coverage (21 holes, in PBEsol); by 0.03 eV on average and 0.10 at most with a thicker slab (9 holes, in PBEsol); by 0.01 eV on average and 0.08 at most with a finer k-mesh (15 holes, in PBEsol); by 0.03 eV on average and 0.13 at most with a cutoff of 600 eV and exact projectors (9 holes, in r²SCAN). No shift of a surface species from a free molecule was checked against measurements, and such a one also has the error of the face's vacuum level. The lines are for this coverage, and include the field of the species in the other cells. In three PBEsol tests outside metals, a quarter of the coverage moved a line by 0.14 to 0.37 eV, or 14 to 27% of the species' change to the vacuum level. A line also depends on its structure: bonds 0.02 Å shorter moved one molecule's Hf 4f by 0.22 eV.", "doubts_on_the_structure": ["It counts as whole, but has 1 B–H bond stretched by over 18%, and so has gone part of the way to a reaction."], "substrate": {"about": "Its own lines are of a hole on one atom near the clean slab's middle, which is only 4 Å under its outermost atoms, moved by their initial-state shifts to the mean of that element's atoms there.", "binding_energy_eV": {"Si 2p3/2": {"r²SCAN": 104.24, "HSE06": 104.29, "PBEsol": 104.34}}, "standard_deviation_of_those_atoms'_levels_in_r²SCAN_eV": {"Si": 0.17}, "electronic_permittivity_in_the_slab's_middle_in_r²SCAN": 12.6, "change_of_the_vacuum_level_from_the_clean_face's_in_r²SCAN_eV": 0.06}, "lines": [{"line": "B 1s", "atom": "B1", "which_is": "B in BH3, bonded to 3 H, and to 2 Si of the surface", "atoms_like_it_with_itself": 1, "bond_lengths_ang": {"H": [1.2, 1.2, 1.42], "surface Si": [2.03, 2.28]}, "height_over_the_clean_face's_outermost_heavy_atom_ang": 1.4, "binding_energy_eV": {"r²SCAN": 193.5, "HSE06": 193.37, "PBEsol": 193.69}, "shifts": [{"from": "free BH3's B bonded to 3 H", "eV": {"r²SCAN": -4.34, "HSE06": -4.32, "PBEsol": -4.5}, "initial-state_part_in_r²SCAN_eV": -0.15, "final-state_part_in_r²SCAN_eV": -4.19}], "in_r²SCAN": {"bader_charge_without_and_with_the_hole_e": [0.87, -0.71], "species'_gain_of_bader_electrons_with_the_hole": 0.8, "correction_for_the_hole's_images_already_included_eV": 2.48}}, {"line": "Si 2p3/2", "atom": "Si2", "which_is": "surface Si bonded to H and 3 Si, and to B of the species", "atoms_like_it_with_itself": 1, "bond_lengths_ang": {"H": [1.61], "Si": [2.35, 2.35, 2.36], "species B": [2.28]}, "height_over_the_clean_face's_outermost_heavy_atom_ang": -0.5, "binding_energy_eV": {"r²SCAN": 104.65, "HSE06": 104.69, "PBEsol": 104.71}, "shifts": [{"from": "the substrate's own line", "eV": {"r²SCAN": 0.4, "HSE06": 0.4, "PBEsol": 0.37}, "initial-state_part_in_r²SCAN_eV": 0.29, "final-state_part_in_r²SCAN_eV": 0.11}], "in_r²SCAN": {"bader_charge_without_and_with_the_hole_e": [0.21, -0.75], "correction_for_the_hole's_images_already_included_eV": 2.29}}, {"line": "Si 2p3/2", "atom": "Si3", "which_is": "surface Si bonded to 3 Si, and to B of the species", "atoms_like_it_with_itself": 1, "bond_lengths_ang": {"Si": [2.34, 2.34, 2.36], "species B": [2.03]}, "height_over_the_clean_face's_outermost_heavy_atom_ang": -0.3, "binding_energy_eV": {"r²SCAN": 104.05, "HSE06": 104.09, "PBEsol": 104.17}, "shifts": [{"from": "the substrate's own line", "eV": {"r²SCAN": -0.19, "HSE06": -0.2, "PBEsol": -0.17}, "initial-state_part_in_r²SCAN_eV": -0.28, "final-state_part_in_r²SCAN_eV": 0.09}], "in_r²SCAN": {"bader_charge_without_and_with_the_hole_e": [0.5, -1.32], "correction_for_the_hole's_images_already_included_eV": 2.28}}], "agreement_of_the_functionals": {"shifts_whose_sign_they_agree_on": 3, "shifts_whose_sign_they_disagree_on": 0, "their_mean_span": "0.09 eV, or 5% of the shifts' mean size"}, "clean_face's_top_atoms'_binding_energies_in_r²SCAN_eV": ["Si bonded to 3 Si, 0.0 Å deep: 103.74", "Si bonded to 4 Si, 1.5 Å deep: 104.27", "Si bonded to 3 Si, 0.7 Å deep: 104.46"], "structure": {"about": "In Å, with z along the outward normal. The atoms with lines are numbered, and the rest of the species and the slab's nearest atoms follow.", "cell_ang": [[10.872, 0.0, 0.0], [0.0, 10.872, 0.0], [0.0, 0.0, 22.0]], "atoms": ["B1 0.00 0.00 0.00", "Si2 0.86 -0.86 -1.93", "Si3 -0.80 0.80 -1.69", "H 0.74 0.74 0.59", "H -0.74 -0.73 0.59", "H 0.97 -0.98 -0.33", "Si -2.57 -0.13 -2.92", "Si 0.12 2.56 -2.92", "Si -0.12 -2.77 -2.89", "Si 2.77 0.12 -2.89", "Si -1.30 -1.45 -4.43", "Si 1.44 1.29 -4.43"]}, "run_times": ["the ground state of a slab in VASP, in PBEsol and then r²SCAN, with its answer to a field (76 atoms): 395 s on 16 vCPUs (AMD EPYC).", "the ground state of a slab in VASP, in PBEsol and then r²SCAN and then HSE06 (76 atoms): 414 s on 16 vCPUs (Intel Xeon).", "a core hole of a slab in VASP, in PBEsol and then r²SCAN, 3 runs (76 atoms): 177 to 239 s each on 16 vCPUs (AMD EPYC, Intel Xeon).", "a core hole of a slab in VASP, in PBEsol and then r²SCAN and then HSE06, 3 runs (76 atoms): 205 to 389 s each on 16 vCPUs (AMD EPYC, Intel Xeon)."]}